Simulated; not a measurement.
{"formula": "CoPO4", "space_group": "Pnma", "property": "refractive index and optical absorption", "method": {"name": "r²SCAN+U by independent particles, moved to HSE06's gap, without excitons, local fields, phonons or spin–orbit coupling", "program": "dft", "known_error": "We have no test on magnets, and in our tests on 54 other crystals with direct gaps over 1.2 eV, it missed the refractive index measured below the gap by 3% on average."}, "notes": ["In a magnet one shift for all transitions is crude, and those within an ion's own shell, which colour many such crystals, are missing.", "The onsets share the error of HSE06's gap. In our tests on 44 magnetic insulators of 3d metals, HSE06 missed the measured gap, mostly an edge of absorption, by 0.7 eV on average, and was usually too wide.", "Coordinates of k are in the reciprocal axes of the conventional cell.", "The remaining notes are on the crystal's structure and ground state.", "In our tests on oxides, the gap in r²SCAN with a U missed measured ones by 0.5 eV on average, and was about as often too wide as too narrow.", "r²SCAN+U can choose the wrong magnetic order, or give one to a crystal that really has none."], "values": {"refractive_index_at_long_wavelengths": 2.01, "electronic_permittivity": 4.02, "refractive_index_at_589_nm": 2.16, "refractive_index_at_589_nm_by_polarisation": {"along a": 2.35, "along b": 1.9, "along c": 2.2}, "birefringence_at_long_wavelengths": 0.311, "birefringence_at_589_nm": 0.445, "abbe_number": 6.6, "onset_of_direct_absorption_at_1_per_μm_eV": 3.0, "onset_above_band_gap_eV": 0.08, "onset_of_direct_absorption_at_10_per_μm_eV": 3.12, "direct_absorption_at_589_nm_per_μm": 0, "efficiency_of_an_ideal_solar_cell_0.5_μm_thick_by_direct_absorption_percent": 4.7}, "structure": {"cell": {"a": 9.592, "b": 5.819, "c": 4.8}, "sites": [["Co", "4c", 0.2312, 0.25, 0.0508], ["P", "4c", 0.4079, 0.25, 0.6133], ["O", "4c", 0.066, 0.25, 0.8465], ["O", "4c", 0.3781, 0.25, 0.301], ["O", "8d", 0.161, 0.5434, 0.2651]], "relaxed_in": "r²SCAN+U (U = 2.3 eV on Co)", "starting_structure": "a calculated one from the Materials Project"}, "ground_state": {"method": "r²SCAN+U", "program": "dft", "energy_above_hull_meV_per_atom": 53, "magnetic_order": "antiferromagnetic", "kind_of_order_is_decided_in_this_method": false}, "notes_on_the_results": {"notes": ["Every transition is moved up by 1.31 eV, which makes the least direct gap 2.94 eV, as in HSE06. The band gap in HSE06 is 2.91 eV, and without phonons nothing is absorbed between the two.", "The transition across r²SCAN+U's least direct gap, at the zone-boundary point k = (0, 0, 0.5), is forbidden or nearly so: its Kane energy 2|p|²/m is under 0.01 eV. No transition at that point up to 3.0 eV higher has a mean Kane energy of 1 eV.", "The polarisations' onsets lie close together: their spread, from where one reaches 1 per μm to where all do, is 0.07 eV.", "Up to 10 eV, the mean ε₂, smoothed, has peaks of 6.3 at 3.3 eV, 2.6 at 5.1 eV and 0.60 at 8.4 eV.", "Sunlight (AM1.5G) offers 2.4 mA/cm² above the band gap of 2.91 eV, of which a film 500 nm thick on a mirror, with no reflection at its front, absorbs 2.0. With only the radiative loss of a perfect absorber with that gap, a film's efficiency would be 4.7%.", "The remaining notes are on the crystal's structure and ground state.", "Another structure of this formula, one from the Materials Project in space group Cmcm, lies 38 meV per atom below the crystal."]}, "run_times": {"this_property": ["HSE06 single point with band energies (24 atoms, 32 k-points, bands at 1 k-point, spin-polarised): 80 s on 16 vCPUs (AMD EPYC).", "r²SCAN+U single point with independent-particle optics, 2 runs (24 atoms, 144 k-points, spin-polarised): 70 s (1 k-point for the optics, 53 empty bands) and 12 min (83 empty bands) on 16 vCPUs (AMD EPYC).", "Together these used 3.9 vCPU-hours."]}}